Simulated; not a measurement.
{"formula": "Y5AsSe4", "space_group": "Immm", "property": "relaxed structure and formation energy", "method": {"name": "r²SCAN", "program": "dft", "known_error": "On compounds other than oxides and halides in our tests, it missed measured formation enthalpies by 0.06 eV per atom and volumes by 1.6% on average. Its competing phases and elements may have used one too. Put on one zero, their energies agreed within 0.13 meV per atom in nine of ten, but about one magnetic run in fifty ended in another state."}, "notes": ["A learned potential took the relaxation's first steps, and DFT finished it. No distortion of lower symmetry was looked for, except any that an order of spins or orbitals brings, so the crystal may be unstable against one.", "The hull is built from a list of measured and predicted phases of these elements, in the same method. Most of those were relaxed by a learned potential and then loosely by DFT, which in a few left the potential's cell as it was.", "In our tests the cohesive energies of 22 transition metals missed by 0.4 eV per atom on average, and a compound carries its elements' errors in proportion.", "The states at the Fermi level are averaged over about 0.1 eV.", "A label such as Y1 counts that element's sites, in the structure's order.", "The formation energy is relative to hcp Y (ferromagnetic in r²SCAN, unlike the real metal; the moments lower that metal by about 40 meV per Y atom), black As (not its usual form) and trigonal Se.", "Our list of phases has no other structure of this formula, so none was compared."], "values": {"formation_energy_eV_per_atom": -2.001, "energy_above_hull_meV_per_atom": 7, "cohesive_energy_eV_per_atom": 5.36, "band_gap_eV": 0.0, "states_at_fermi_level_per_eV_per_atom": 0.45, "unenhanced_sommerfeld_coefficient_mJ_per_K2_per_mol_of_atoms": 1.07, "density_g_per_cm3": 5.77, "volume_Å3_per_atom": 24.04, "magnetic_order": "none", "dimensions_of_bonding": 3, "is_polar": false, "nearest_neighbours_Å": {"Y–As": 2.84, "Y–Se": 2.88}, "neighbours": {"Y1": "2 As at 2.88 Å and 4 Se at 2.90 Å [YAs₂Se₄ octahedron]", "Y2": "6 Se (2 at 2.88 and 4 at 2.89 Å) [YSe₆ octahedron]", "Y3": "2 As at 2.84 Å and 4 Se (2 at 2.89 and 2 at 2.92 Å) [YAs₂Se₄ octahedron]", "As": "6 Y (4 at 2.84 and 2 at 2.88 Å)", "Se1": "6 Y (4 at 2.89 and 2 at 2.90 Å)", "Se2": "6 Y (2 at 2.88, 2 at 2.89 and 2 at 2.92 Å)"}, "shortest_distances_of_other_pairs_Å": {"Y–Y": 3.95}, "lowest_mixture_of_other_formulas": [{"formula": "Y6AsSe5", "space_group": "C2/m", "share_of_atoms": 0.6, "formation_energy_eV_per_atom": -2.009, "structure_is_from": "Alexandria"}, {"formula": "Y4AsSe3", "space_group": "Cmmm", "share_of_atoms": 0.4, "formation_energy_eV_per_atom": -2.005, "structure_is_from": "Alexandria"}], "energy_above_that_mixture_meV_per_atom": 7}, "structure": {"cell": {"a": 4.084, "b": 5.768, "c": 20.413}, "sites": [["Y", "2a", 0, 0, 0], ["Y", "4i", 0, 0, 0.2008], ["Y", "4i", 0, 0, 0.4032], ["As", "2d", 0.5, 0, 0.5], ["Se", "4j", 0.5, 0, 0.1009], ["Se", "4j", 0.5, 0, 0.3007]], "relaxed_in": "r²SCAN", "before_relaxation": {"source": "a calculated one from the Alexandria database", "space_group": "Immm", "cell": {"a": 4.099, "b": 5.773, "c": 20.507}, "sites": [["Y", "2a", 0, 0, 0], ["Y", "4i", 0, 0, 0.2007], ["Y", "4i", 0, 0, 0.4034], ["As", "2d", 0.5, 0, 0.5], ["Se", "4j", 0.5, 0, 0.1008], ["Se", "4j", 0.5, 0, 0.3007]]}}, "notes_on_the_results": {"notes": ["Through their 2 As and 4 Se, Y1 and Y3 each share edges with 12 Y, and corners with 6 Y (Y–As/Se–Y 177 to 180°). Through its 6 Se, Y2 shares edges with 12 Y, and corners with 6 Y (Y–Se–Y 179 to 180°).", "The relaxed crystal is itself among the listed phases, one from Alexandria.", "No lower state came from starting with parallel or opposed spins."]}, "run_times": {"relaxation_and_ground_state": ["The learned potential PET-MAD, first guess at the structure, which DFT may not use (10 atoms): 17 s on 4 vCPUs (AMD EPYC).", "r²SCAN single point, 9 runs (10 atoms): from 16 s (200 k-points, light settings) to 44 s (200 k-points, spin-polarised, light settings) on 4 vCPUs (AMD EPYC), summing to 4.0 min.", "r²SCAN single point, 3 runs (20 atoms, 100 k-points, spin-polarised, light settings): 18 to 28 s each on 16 vCPUs (AMD EPYC), summing to 71 s.", "r²SCAN relaxation, 2 runs (10 atoms, 4 steps): 9 s (160 k-points) and 16 s (392 k-points) on 16 vCPUs (AMD EPYC).", "r²SCAN single point with band energies (10 atoms, 240 k-points, bands at 176 k-points): 19 s on 16 vCPUs (AMD EPYC).", "Together these used 48 vCPU-minutes."]}}